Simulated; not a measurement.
{"formula": "Y2Pt3Si5", "space_group": "Ibam", "property": "optical response and colour of a metal", "method": {"name": "r²SCAN", "program": "dft", "known_error": "In our tests on 21 metals, its reflectance near 633 nm missed the measured one by 4 percentage points in the median, but by 19 to 28 in copper, TiN and AuAl₂, and in an earlier test by 38 in VN."}, "notes": ["The spectrum is that of independent particles, without local fields or spin–orbit coupling. The free electrons' damping isn't calculated, but taken as 0.1 eV. The transitions between bands are smeared by 0.1 eV, and their lifetimes, which would smooth peaks and dips, are left out.", "A reflectance is a flat surface's at normal incidence, and the colour is that of its mirror reflection in daylight. They and ε are means over polarisations. The film is free-standing and has that mean ε, and the sunlight is AM1.5G. The sphere is far smaller than the wavelength, and a value for a range is a mean over photon energy.", "The lowest plasmon is taken as the first energy at which ε₁ rises through zero with an ε₂ under 2, or under 5 if that zero is sharp. The strongest peak of energy loss can lie far higher. Over 8 eV ε₁ often grazes zero, so the plasmon can be many eV wide, and another zero could have counted. Its energy hasn't been tested against measurement."], "structure": {"cell": {"a": 9.968, "b": 11.325, "c": 6.015}, "sites": [["Y", "8j", 0.2301, 0.371, 0], ["Pt", "4a", 0, 0, 0.25], ["Pt", "8j", 0.114, 0.6368, 0], ["Si", "4b", 0.5, 0, 0.25], ["Si", "8g", 0, 0.2291, 0.25], ["Si", "8j", 0.15, 0.1133, 0]], "relaxed_in": "r²SCAN", "starting_structure": "a calculated one from the Alexandria database"}, "values": {"unscreened_plasma_energy_of_free_electrons_eV": 2.95, "least_unscreened_plasma_energy_over_polarisations_eV": 2.12, "polarisation_of_plasmon_and_onset": "along c", "lowest_plasmon_eV": 17.94, "interband_onset_eV": null, "reflectance_percent": {"450 nm": 47, "550 nm": 46, "633 nm": 48, "650 nm": 48}, "permittivity_at_633_nm": {"ε1": 4.9, "ε2": 17}, "interband_ε2": {"0.5 eV": 51, "0.75 eV": 33, "1 eV": 27, "1.25 eV": 25, "1.5 eV": 21, "2 eV": 17, "3 eV": 16, "5 eV": 9.4}, "colour_CIELAB": {"L*": 74, "a*": 2, "b*": 0, "C*": 2}, "sunlight_absorbed_by_an_opaque_piece_percent": 48, "daylight_through_a_10_nm_film_percent": 27, "width_of_hyperbolic_range_eV": 0.0, "absorption_of_a_small_sphere_in_water_um2_per_um3": {"400 to 700 nm": 13, "700 to 1350 nm": 5.6}, "mean_interband_ε2_from_800_to_2500_nm": 30}, "ground_state": {"method": "r²SCAN", "program": "dft", "energy_above_hull_meV_per_atom": 0, "magnetic_order": "none"}, "notes_on_the_results": {"notes": ["The free electrons' plasma energy is 2.95 eV (2.1 along a, 3.3 along b and 3.3 along c). The plasmon is given for light polarised along c, where the crystal conducts best. That polarisation's ε₁ first rises through zero at 1.09 eV, but with an ε₂ of 24 that is too damped to count as a plasmon. The lowest zero that is sharp, or has little loss, is the plasmon at 17.94 eV.", "For light polarised along c, the ε₂ of the transitions between bands is already over 1 at 0.3 eV, the lowest energy that is looked at, so no onset is given. A clear window, in which it stays under 1 just above the plasmon, is looked for only where the plasmon lies under 5 eV.", "The absorption of a small sphere of it in water has no strong, clear peak between 0.5 and 5 eV, but rises to 54 μm² per μm³ by 5 eV. The sphere's plasmon needs ε₁ near −3.5 and a small ε₂.", "From 5.48 eV to 7.23 eV, ε₁ is negative for one polarisation and positive for another, and that is the widest of several such stretches. But to count as hyperbolic it has to be larger in size than ε₂ in both, and no such range is 0.05 eV wide. Within that stretch it comes nearest at 6.12 eV, where ε is −0.60 + 7.7i along a, −1.1 + 8.0i along b and 0.86 + 6.3i along c."]}, "run_times": {"this_property": ["r²SCAN single point with independent-particle optics (20 atoms, 180 k-points, 90-point k-mesh for the optics, 249 bands, k·p interpolation between the k-points): 54 s on 16 vCPUs (AMD EPYC)."]}}